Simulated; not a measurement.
{"property": "capture of carriers at a defect's level", "host": "zinc-blende GaAs", "formula": "GaAs", "space_group": "F-43m", "defect": "Zn on a site of Ga next to a vacancy of As", "symbol": "Zn_Ga–v_As", "level": "(0/-1)", "series": ["Capture at the levels of Zn_Ga–v_As in zinc-blende GaAs", "Capture at the (0/-1) level of Zn_Ga in zinc-blende GaAs, alone and with a neighbouring defect", "Capture at the (0/-1) level of v_As in zinc-blende GaAs, alone and with a neighbouring defect"], "method": "Every value is calculated by DFT, and not measured, in our plane-wave PAW DFT code. Each is under its method's name: the screened hybrid HSE06; DD-r²SCAN, which is r²SCAN with a share of 1/ε∞ = 0.086 of unscreened exact exchange; the middle-range hybrid HISS; or plain r²SCAN, whose gap is too narrow. The cell has 216 sites, on r²SCAN's lattice, with one mean-value k-point and smooth cutoffs centred on 300 eV (HSE06 and HISS) and 360 eV (DD-r²SCAN and r²SCAN). The defect's runs and the band edges take large frozen cores for As. Each charge's start came from a search of many sites, shapes and spins in r²SCAN and HSE06, on an earlier build. HSE06 relaxed those starts. To find two states that a downhill path joins, one charge's structure is then given the other charge and relaxed. Each method relaxed both states at those spins, and followed each along the line through the minima, with closed shells kept unpolarised. Lower electronic states were searched for at both minima's structures, and not at the other points. The points take a looser SCF tolerance than the default, which moved a test's energy by under 0.2 meV. Where the carrier leaves its orbital on the defect, the difference of the two curves is extended as a straight line. Levels have Kumagai and Oba's correction (Phys. Rev. B 89, 195205), and count from that method's own band edges. The ions beyond the cell are added, as a second vibration that a point charge displaces, to the relaxation energies, Huang–Rhys factors, light, barriers and cross-sections. Cross-sections follow Alkauskas, Yan and Van de Walle (Phys. Rev. B 90, 075202), on each method's anharmonic curves. All take HSE06's electron–phonon coupling with the bands within 26 meV of the edge, uncorrected for the cell's charge, and a point charge's Sommerfeld factor at HSE06's harmonic mean mass. That analysis is by our own code. There is no spin–orbit coupling, dispersion term, vibrational entropy or narrowing of the gap by vibrations.", "lab_check": {"result": "This kind missed most of the marks that were set before it was compared with measurements. Only its levels passed. The figures are HSE06's, mostly for Si, Ge and GaN, and no gate oxide or silicon nitride was checked.", "levels": "Passed in HSE06 and DD-r²SCAN, and missed in the other two. 55 of 57 were found, and missed by 0.13 eV on average (10% of the gap), and by up to 0.67. DD-r²SCAN's missed by 0.13, HISS's by 0.18 and r²SCAN's by 0.28. Differences within a host missed by 0.14 eV, which is 90% of their mean size, though those over 0.2 eV had the right sign in 93% of pairs. The only three in oxides (Ga₂O₃ and ZnO) were all about 0.4 eV too shallow (34 to 71% of their depth). HSE06's gaps of GaN and AlN are 8% too narrow, and the other hybrids' 5 to 16% too wide. Oxides' gaps may be further off.", "relaxation_energies": "Missed. 20 were too large by 0.17 eV on average (53% of the measured mean), as an offset and not a factor, and the other hybrids' were larger still. In GaN about 0.07 eV of that comes from how the measured ones are defined. Changes within a host were good to 28%, and those over 0.1 eV had the right sign in 96% of pairs. Ten phonon energies were 37% too low, largely as they leave out the ions beyond the cell.", "light": "Missed. All 16 energies were too low, by 0.45 eV on average (17%; DD-r²SCAN's missed by 12% and HISS's by 11%) and by up to 1.3 in ZnO, though changes over 0.2 eV within a host all had the right sign. Ten widths in GaN were within 11% on average, but their order was unreliable.", "cross_sections": "Missed badly. 30 of 44 got a value. The 16 that release under three times their relaxation energy were off by a median factor of 10, and by up to 10⁵. The other 14 were off by a median factor of about 6,000, and by up to 10¹⁰ or more, nearly all too low, as were all 7 at attractive centres.", "barriers": "Missed. The cross-sections' own had a value for only 11, which missed by 0.02 eV on average, or as much as their size. Of the 16 classical barriers on the curves, 8 were under 0.1 eV, and the rest were 0.12 to 2.3 eV. So a high barrier or a small cross-section here doesn't show that the real capture is slow."}, "known_error": "A random sample, of 69 levels of 25 defects, was repeated in HSE06 in a cell about twice as large, at one k-point. In gaps over 2 eV the levels moved by 0.3% of the gap on average, the relaxation energies by 1.5% of their mean and the barriers by 5% of theirs. In narrower gaps those were 1.3%, 7% and 27%, the last mostly in a few cases. Cross-sections typically moved under twofold, but at worst by over 10⁵ (in Ge). By the later, fuller set of those repeats, about one in nine distances between the minima, and one in seven Huang–Rhys factors, moved by 10% or more. Searching 26 crossings in all coordinates changed their barriers by about 20% of their mean, and lowered 5 by over 0.1 eV. In a small cell, VASP's HSE06 repeated 172 sums of the two relaxation energies to 0.3% of their mean in the wider gaps, and to 0.5% in the narrower. In one more it ended in another electronic state, and was 55% higher. A barrier that rests on an extended curve is rough. Searching 61 defects again, with three times the random moves, found a lower state at 7 of their 183 stable charges (4%).", "definitions": "Q is the mass-weighted distance along the straight line from the higher charge's minimum (x = 0) to the lower's (x = 1). A charge's relaxation energy is its energy at the other's structure above its own minimum. Its phonon energy is from the cell's curvature along Q about that minimum, and its Huang–Rhys factor counts the phonons in its relaxation. A barrier on the curves is the least classical energy at which the two states meet, with the carrier at its band's edge. Tunnelling or a crossing off the line can make a real activation energy far lower, and a repulsive centre's field adds to it. Marcus's is (released − λ)²/4λ, for the mean relaxation energy λ, where the two are within twofold. A capture is inverted if it releases more than the final charge's relaxation energy. Light's energies are vertical ones, between the level and that band's edge. They're given where they lie in the gap and both charges keep the carrier on the defect, and don't show that it glows. A width is at half height, for a Gaussian. It takes one vibration along the line for all those in the cell, and so is narrower than they would give wherever soft and stiff ones both take part. A cross-section is for direct capture by many phonons alone, into one final structure, and is the coefficient over √(3kT/m), with the density-of-states mass. It leaves out capture through excited or hydrogen-like states, other vibrations, Auger capture and light, so a real one can be far larger. The carrier is taken to be in its band, though many oxides trap holes by themselves. A host's atom between the sites, with an empty site beside it, has sometimes just swung aside by about 1 Å, with its bonds whole. A small v is a vacancy.", "notes_with_values_in_HSE06_unless_they_name_another_method": ["Some of these results are doubtful; see the notes after them."], "band_gap_eV": {"HSE06": 1.35, "DD-r²SCAN": 1.35, "HISS": 1.72, "r²SCAN": 0.96}, "level_above_valence_band_eV": {"HSE06": 1.09, "DD-r²SCAN": 1.04, "HISS": 1.33, "r²SCAN": 0.81}, "distance_between_the_minima_u½Å": {"HSE06": 5.48, "DD-r²SCAN": 5.35, "HISS": 5.01, "r²SCAN": 5.44}, "longest_move_of_an_atom_Å": {"HSE06": 0.6, "DD-r²SCAN": 0.59, "HISS": 0.55, "r²SCAN": 0.6}, "part_of_each_relaxation_energy_from_ions_beyond_the_cell_eV": 0.01, "states": [{"charge": 0, "net_spin_μB": 0, "structure_in_HSE06": "One Zn lies 0.35 Å from a 4-fold site of Ga, with 3 As at 2.39 Å. A 4-fold site of As is empty, 2.80 Å from the Zn.", "relaxation_energy_eV": {"HSE06": 0.38, "DD-r²SCAN": 0.39, "HISS": 0.44, "r²SCAN": 0.35}, "phonon_energy_meV": {"HSE06": 11, "DD-r²SCAN": 12, "HISS": 13, "r²SCAN": 11}, "Huang_Rhys_factor": {"HSE06": 33.0, "DD-r²SCAN": 32.0, "HISS": 33.0, "r²SCAN": 30.0}}, {"charge": -1, "net_spin_μB": 1, "structure_in_HSE06": "One Zn lies 0.33 Å from a 4-fold site of Ga, with 3 As at 2.39 to 2.40 Å. A 4-fold site of As is empty, 2.79 Å from the Zn. Of the host's other atoms, these have drawn together: Ga–Ga from 4.01 to 2.87 Å.", "relaxation_energy_eV": {"HSE06": 0.49, "DD-r²SCAN": 0.5, "HISS": 0.5, "r²SCAN": 0.47}, "phonon_energy_meV": {"HSE06": 12, "DD-r²SCAN": 13, "HISS": 14, "r²SCAN": 12}, "Huang_Rhys_factor": {"HSE06": 40.0, "DD-r²SCAN": 39.0, "HISS": 36.0, "r²SCAN": 39.0}}], "electron_capture": {"reaction": "Zn_Ga–v_As(0) + e⁻ → Zn_Ga–v_As(-1)", "centre": "neutral", "energy_released_eV": {"HSE06": 0.26, "DD-r²SCAN": 0.31, "HISS": 0.38, "r²SCAN": 0.14}, "barrier_on_the_curves_eV": {"HSE06": 0.03, "DD-r²SCAN": 0.02, "HISS": 0.01, "r²SCAN": 0.06}, "Marcus's_barrier_eV": {"HSE06": 0.02, "DD-r²SCAN": 0.01, "HISS": 0.0, "r²SCAN": 0.04}, "absorbed_light_that_frees_the_carrier_eV": {"HSE06": 0.64, "DD-r²SCAN": 0.69, "HISS": 0.82, "r²SCAN": 0.49}, "direct_multiphonon_cross_section_at_300_K_cm²": {"HSE06": 9e-16, "DD-r²SCAN": 1.4e-15, "HISS": 2.6e-15, "r²SCAN": 2.4e-16}, "its_range_among_the_hybrids_in_decades": 0.5, "in_HSE06": {"coupling_eV_per_u½Å": 0.0084, "coupling_taken_at": "Zn_Ga–v_As(-1)", "Sommerfeld_factor_at_300_K": 1.0, "coefficient_at_300_K_cm³_per_s": 4.3e-08, "cross_section_cm²": {"150 K": 6e-16, "450 K": 8.8e-16}, "its_activation_energy_near_300_K_eV": 0.0}}, "hole_capture": {"reaction": "Zn_Ga–v_As(-1) + h⁺ → Zn_Ga–v_As(0)", "centre": "attractive", "energy_released_eV": {"HSE06": 1.09, "DD-r²SCAN": 1.04, "HISS": 1.33, "r²SCAN": 0.81}, "barrier_rests_on_an_extended_curve_in": "HISS", "barrier_on_the_curves_eV": {"HSE06": "not found, as the level stops moving", "DD-r²SCAN": "not found, as the level stops moving", "HISS": "1.2 to 1.8, by where the extension begins", "r²SCAN": "not found, as the level stops moving"}, "Marcus's_barrier_eV": {"HSE06": 0.24, "DD-r²SCAN": 0.2, "HISS": 0.4, "r²SCAN": 0.1}, "emitted_light_eV": {"HSE06": 0.71, "DD-r²SCAN": 0.66, "HISS": 0.9, "r²SCAN": 0.47}, "its_width_at_0_K_eV": {"HSE06": 0.13, "DD-r²SCAN": 0.13, "HISS": 0.15, "r²SCAN": 0.12}, "no_cross_section": "The curves give none."}, "agreement_between_methods": {"the_level_lies": {"in the gap's upper half": "HSE06, DD-r²SCAN, HISS and r²SCAN"}, "the_electron's_capture_is": {"not inverted": "HSE06, DD-r²SCAN, HISS and r²SCAN"}, "the_hole's_capture_is": {"inverted": "HSE06, DD-r²SCAN, HISS and r²SCAN"}, "range_of_λ_among_the_hybrids_as_percent_of_its_mean": 7}, "atoms_in_HSE06": {"orbital_that_takes_the_carrier": "By Löwdin's projections at x = 0.5 and one k-point, which can make like atoms differ, it has 44% on Ga3 (mostly p), and 16% on the half of the atoms that is furthest from the defect.", "bonds_and_near_distances_that_change_most_Å_from_0_to_-1": ["Ga3–Ga2 4.115 → 3.560", "Ga3–Ga1 4.115 → 3.561", "Ga3–Zn1 4.651 → 4.140", "Ga1–Ga2 2.962 → 2.868", "Ga3–As4 2.403 → 2.493", "Ga3–As6 2.402 → 2.489", "Ga3–As5 2.402 → 2.489", "As5–Ga4 2.483 → 2.453", "As6–Ga5 2.483 → 2.453"], "shortest_distances_between_a_vacancy's_neighbours_Å": ["Ga–Ga 2.96 → 2.87 (4.01 in the perfect crystal)", "Ga–Ga 4.11 → 3.56 (4.01 in the perfect crystal)", "Ga–Ga 4.11 → 3.56 (4.01 in the perfect crystal)", "Ga–Zn 4.02 → 4.01 (4.01 in the perfect crystal)", "Ga–Zn 4.02 → 4.01 (4.01 in the perfect crystal)", "Ga–Zn 4.65 → 4.14 (4.01 in the perfect crystal)"], "columns": "atom | place at x = 0, in Å from the defect's middle | move to x = 1, in Å | moments at x = 0 and 1, in μB | Bader charges likewise", "nearest_atoms": ["Zn1 | -0.81 -0.80 -0.81 | 0.02 -0.01 0.02 | 0.00 0.01 | 0.58 0.58", "Ga1 | 1.85 2.16 -0.24 | -0.02 0.00 0.04 | 0.00 0.05 | 0.54 0.55", "Ga2 | -0.24 2.16 1.85 | 0.04 0.00 -0.02 | 0.00 0.05 | 0.53 0.55", "As1 | -2.04 0.85 -2.04 | 0.01 -0.01 0.01 | 0.00 0.00 | -0.82 -0.83", "As2 | 0.84 -2.04 -2.02 | 0.01 -0.01 0.01 | 0.00 0.00 | -0.82 -0.82", "As3 | -2.02 -2.04 0.84 | 0.01 -0.01 0.01 | 0.00 0.00 | -0.82 -0.82", "Ga3 | 2.48 -0.87 2.48 | -0.35 0.35 -0.35 | 0.00 0.36 | 0.75 0.53", "As4 | 3.67 0.84 3.67 | -0.04 -0.06 -0.04 | 0.00 0.06 | -0.81 -0.81", "As5 | 0.77 -2.07 3.67 | 0.06 0.04 -0.04 | 0.00 0.06 | -0.81 -0.81", "As6 | 3.67 -2.07 0.77 | -0.04 0.04 0.06 | 0.00 0.06 | -0.81 -0.81", "Ga4 | 2.25 -3.48 5.09 | -0.01 0.03 -0.03 | 0.00 0.03 | 0.80 0.81", "Ga5 | 5.09 -3.48 2.25 | -0.03 0.03 -0.01 | 0.00 0.03 | 0.80 0.81"]}, "curves_in_HSE06": {"columns": "x | Q in u½Å | the cell's energy in eV above its own minimum, of Zn_Ga–v_As(0) | of Zn_Ga–v_As(-1). Brackets mark a point that the curve leaves out, as one charge's electrons are changing their state there or before it, and a dash one that wasn't obtained.", "points": ["-1.99 | -10.91 | 2.366 | –", "-1.49 | -8.18 | 1.311 | –", "-1.00 | -5.45 | 0.555 | –", "-0.50 | -2.73 | 0.128 | (0.737)", "0.00 | 0.00 | 0.000 | 0.477", "0.17 | 0.91 | 0.013 | 0.349", "0.33 | 1.83 | 0.048 | 0.231", "0.50 | 2.74 | 0.104 | 0.133", "0.67 | 3.65 | 0.177 | 0.060", "0.83 | 4.57 | 0.266 | 0.015", "1.00 | 5.48 | 0.368 | 0.000", "1.50 | 8.21 | 0.753 | 0.128", "2.00 | 10.93 | 1.282 | 0.508", "2.49 | 13.66 | (2.001) | 1.148", "2.99 | 16.39 | (2.944) | 2.049"]}, "host_crystal": {"primitive_cell_Å": ["2.8340 -2.8341 0.0000", "-2.8340 0.0000 -2.8340", "2.8340 2.8341 0.0000"], "supercell_matrix": [[3, 6, 3], [3, 0, 3], [3, 0, -3]], "nearest_image_Å": 17, "means_over_directions_in_r²SCAN": {"optical_permittivity": 11.67, "static_permittivity": 13.6, "mean_longitudinal_optical_phonon_meV": 36}, "masses_of_one_band_and_valley_in_HSE06": {"electron": {"density_of_states": 0.061, "harmonic_mean": 0.061}, "hole": {"density_of_states": 0.58, "harmonic_mean": 0.13}}}, "notes_on_the_results": {"notes_with_values_in_HSE06_unless_they_name_another_method": ["This Zn_Ga–v_As(0) lies 0.02 eV above the lowest that was found at that charge, though at one k-point that may only reflect how it's turned. The level between the two charges' lowest states is at 1.11 eV from the valence band's edge.", "Zn_Ga–v_As(-1) is never the lowest charge (a negative U), by at least 0.02 eV: 0 and -2 are equal at 1.10 eV from the valence band's edge.", "In HSE06, DD-r²SCAN and r²SCAN the level stops moving along the line before it reaches the valence band. An excited state, which an extended curve may follow, or other motions could still take it there, so this doesn't show that holes are captured slowly.", "In HSE06 an atom moves by over 0.6 Å, so one straight vibration describes the change only roughly.", "In this host bonds that should be equal can come out slightly unequal. "]}, "run_times": ["HSE06 relaxation and search for lower electronic states in our DFT code, 3 runs (215 atoms): 25 to 30 s each on one H100.", "HSE06 in our DFT code: both charges' relaxations, the points of both curves, and the searches for lower electronic states (215 atoms): 230 s on one H100.", "HSE06 relaxation of the perfect supercell, and band edges in the primitive cell, in our DFT code (216 atoms): 13 s on one H200.", "HSE06 electron–phonon couplings with the band edges in our DFT code (215 atoms): 174 s on one H100.", "DD-r²SCAN in our DFT code: both charges' relaxations, the points of both curves, and the searches for lower electronic states (215 atoms): 316 s on one H100.", "DD-r²SCAN relaxation of the perfect supercell, and band edges in the primitive cell, in our DFT code (216 atoms): 17 s on one H100.", "HISS in our DFT code: both charges' relaxations, the points of both curves, and the searches for lower electronic states (215 atoms): 259 s on one H100.", "HISS relaxation of the perfect supercell, and band edges in the primitive cell, in our DFT code (216 atoms): 24 s on one H100.", "r²SCAN in our DFT code: both charges' relaxations, the points of both curves, and the searches for lower electronic states (215 atoms): 1,960 s on 32 vCPUs (AMD EPYC 9755).", "r²SCAN relaxation of the perfect supercell, and band edges in the primitive cell, in our DFT code (216 atoms): 34 s on 32 vCPUs (AMD EPYC)."]}